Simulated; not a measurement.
{"formula": "HfTi2Ru", "space_group": "Immm", "property": "Bader charges", "method": {"name": "r²SCAN, with Bader's analysis of the density", "program": "our DFT code", "known_error": "In our tests on over 100 crystals, our DFT code's and VASP's mean charges of an element differed by 0.01 e in the median, and by about 0.3 e at most, in perchlorates, where our DFT code's match a calculation with all the electrons."}, "notes": ["A Bader charge is not an oxidation state: in a salt it's usually smaller, and in an alloy it also counts how the atoms share the space.", "Our own script averages the atoms' charges, and gives any maximum of the density on a bond between two like atoms of a non-metal or metalloid to those atoms.", "Electrons between the atoms, as in an electride, count as an atom's unless the density has a maximum there.", "The values leave out spin–orbit coupling."], "structure": {"cell": {"a": 3.156, "b": 4.598, "c": 9.363}, "sites": [["Hf", "2a", 0, 0, 0], ["Ti", "4j", 0.5, 0, 0.2753], ["Ru", "2c", 0.5, 0.5, 0]], "relaxed_in": "r²SCAN", "starting_structure": "a calculated one from the Alexandria database"}, "values": {"mean_charges_e": {"Hf": 0.78, "Ti": 0.74, "Ru": -2.26}, "mean_basin_volumes_Å3": {"Hf": 17.1, "Ti": 13.2, "Ru": 24.5}}, "ground_state": {"method": "r²SCAN", "program": "our DFT code", "energy_above_hull_meV_per_atom": 6, "magnetic_order": "none"}, "run_times": {"this_property": ["Our DFT code, r²SCAN single point with Bader charges (4 atoms, 3,000 k-points): 32 s on 4 vCPUs (AMD EPYC)."]}}